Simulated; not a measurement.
{"formula": "AgMnF4·4H2O", "space_group": "P2_1/m", "property": "magnetic ground state among collinear orders", "method": {"name": "r²SCAN+U+rVV10 (U = 1.7 eV on Mn)", "program": "dft", "known_error": "On oxides and halides with a U in our tests, it told rightly whether a magnet has a net moment or is an antiferromagnet in 158 of 184, missed measured ordered moments by 0.3 μB on average, and gave an order to 10 of 11 that really have none. Its competing phases and elements may have used any of our builds. Put on one zero, their energies agreed within 0.13 meV per atom in nine of ten, but about one magnetic run in fifty ended in another state."}, "notes": ["The moments are spins alone, and a site's is that within a sphere whose radius is about 0.4 of its atom's shortest bond.", "A label such as F1 counts that element's sites, in the structure's order.", "In our tests on oxides, the gap in r²SCAN with a U missed measured ones by 0.5 eV on average, and was about as often too wide as too narrow."], "caution": "Some of these results are doubtful; see the notes after them.", "structure": {"cell": {"a": 6.555, "b": 7.114, "c": 7.459, "beta": 104.31}, "sites": [["Ag", "2e", 0.0441, 0.25, 0.0642], ["Mn", "2e", 0.2753, 0.25, 0.5427], ["O", "2e", 0.0456, 0.25, 0.6577], ["O", "2e", 0.5239, 0.25, 0.4492], ["O", "4f", 0.2373, 0.5184, 0.003], ["H", "4f", 0.0436, 0.6321, 0.3624], ["H", "4f", 0.2984, 0.4976, 0.8977], ["H", "4f", 0.3538, 0.5437, 0.11], ["H", "4f", 0.4532, 0.635, 0.6204], ["F", "4f", 0.1491, 0.0522, 0.3687], ["F", "4f", 0.4113, 0.0456, 0.72]], "relaxed_in": "r²SCAN+U+rVV10 (U = 1.7 eV on Mn)", "starting_structure": "a calculated one from the Materials Project"}, "values": {"magnetic_order": "ferromagnetic", "kind_of_order_is_decided_in_this_method": false, "net_moment_μB_per_formula_unit": 4.0, "magnetisation_T": 0.28, "site_moments_μB": {"Mn": 3.37, "F1": 0.04, "F2": 0.03}, "list_of_orders": [{"order": "spins opposed in none of the Mn–Mn pairs at 4.76 Å, none at 6.55 Å and all at 7.46 Å", "energy_meV_per_magnetic_atom": 0.0}, {"order": "parallel spins", "energy_meV_per_magnetic_atom": 0}, {"order": "spins opposed in all of the Mn–Mn pairs at 4.76 Å, all at 6.55 Å and all at 7.46 Å", "energy_meV_per_magnetic_atom": 0.1}, {"order": "spins opposed in all of the Mn–Mn pairs at 4.76 Å, all at 6.55 Å and none at 7.46 Å", "energy_meV_per_magnetic_atom": 0.1}]}, "ground_state": {"method": "r²SCAN+U+rVV10", "program": "dft", "energy_above_hull_meV_per_atom": 7}, "notes_on_the_results": {"notes": ["By their coarse meshes of k-points, the list's energies can be several meV off.", "The lowest orders that were compared lie within 1 meV per magnetic atom of each other, so in this method the crystal would order only below about 10 K, if at all, unless other pairs of spins couple more strongly.", "The magnetic order is undecided, since the lowest states are too close to rank with confidence. One of them has opposed spins and no net moment, and the values are for another.", "This is the lowest state found from 12 collinear starts. The list's distances and energies, per Mn, are from rougher runs with fewer k-points, on the structure relaxed from parallel spins. With the full k-points, and relaxed only where that promised a gain, the best other state lies within 0.1 meV per Mn of it. The list leaves out further states, from +0.6 up.", "The electrons with a U may settle in several states, and this is the lowest that a search found in this cell."]}}